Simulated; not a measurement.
{"formula": "Nb4C2SbS", "space_group": "P-6m2", "property": "optical response and colour of a metal", "method": {"name": "r²SCAN", "program": "dft", "known_error": "In our tests on 21 metals, its reflectance near 633 nm missed the measured one by 4 percentage points in the median, but by 19 to 28 in copper, TiN and AuAl₂, and in an earlier test by 38 in VN."}, "notes": ["The spectrum is that of independent particles, without local fields or spin–orbit coupling. The free electrons' damping isn't calculated, but taken as 0.1 eV. The transitions between bands are smeared by 0.1 eV, and their lifetimes, which would smooth peaks and dips, are left out.", "A reflectance is a flat surface's at normal incidence, and the colour is that of its mirror reflection in daylight. They and ε are means over polarisations. The film is free-standing and has that mean ε, and the sunlight is AM1.5G. The sphere is far smaller than the wavelength, and a value for a range is a mean over photon energy.", "The lowest plasmon is taken as the first energy at which ε₁ rises through zero with an ε₂ under 2, or under 5 if that zero is sharp. The strongest peak of energy loss can lie far higher. Over 8 eV ε₁ often grazes zero, so the plasmon can be many eV wide, and another zero could have counted. Its energy hasn't been tested against measurement."], "values": {"unscreened_plasma_energy_of_free_electrons_eV": 4.6, "least_unscreened_plasma_energy_over_polarisations_eV": 3.81, "polarisation_of_plasmon_and_onset": "across c", "lowest_plasmon_eV": 21.37, "interband_onset_eV": null, "reflectance_percent": {"450 nm": 47, "550 nm": 57, "633 nm": 62, "650 nm": 64}, "permittivity_at_633_nm": {"ε1": -8.2, "ε2": 20}, "interband_ε2": {"0.5 eV": 75, "0.75 eV": 53, "1 eV": 49, "1.25 eV": 37, "1.5 eV": 35, "2 eV": 19, "3 eV": 11, "5 eV": 12}, "plasmonic_quality_−ε1/ε2_at_633_nm": 0.42, "colour_CIELAB": {"L*": 81, "a*": 1, "b*": 10, "C*": 10}, "sunlight_absorbed_by_an_opaque_piece_percent": 37, "daylight_through_a_10_nm_film_percent": 26, "width_of_hyperbolic_range_eV": 0.0, "absorption_of_a_small_sphere_in_water_um2_per_um3": {"400 to 700 nm": 18, "700 to 1350 nm": 3.9}, "mean_interband_ε2_from_800_to_2500_nm": 48}, "structure": {"cell": {"a": 3.343, "c": 12.269}, "sites": [["Nb", "2g", 0, 0, 0.357], ["Nb", "2h", "1/3", "2/3", 0.1788], ["C", "2i", "2/3", "1/3", 0.2652], ["Sb", "1a", 0, 0, 0], ["S", "1d", "1/3", "2/3", 0.5]], "relaxed_in": "r²SCAN", "starting_structure": "a calculated one from the Open Quantum Materials Database"}, "ground_state": {"method": "r²SCAN", "program": "dft", "energy_above_hull_meV_per_atom": 39, "magnetic_order": "none"}, "notes_on_the_results": {"notes": ["The free electrons' plasma energy is 4.60 eV (4.9 across c and 3.8 along c). The plasmon is given for light polarised across c, where the crystal conducts best. That polarisation's ε₁ first rises through zero at 2.90 eV, but with an ε₂ of 11 that is too damped to count as a plasmon. The lowest zero that is sharp, or has little loss, is the plasmon at 21.37 eV.", "Up to 8 eV, the mean ε₂ of the transitions between bands has a local peak of 12 at 5.0 eV. For light polarised across c, the ε₂ of the transitions between bands is already over 1 at 0.3 eV, the lowest energy that is looked at, so no onset is given. A clear window, in which it stays under 1 just above the plasmon, is looked for only where the plasmon lies under 5 eV.", "At 633 nm, depending on the polarisation, it reflects 61% across c and 66% along c, a contrast of 6 points by the unrounded values.", "The absorption of a small sphere of it in water has no strong, clear peak between 0.5 and 5 eV. The sphere's plasmon needs ε₁ near −3.5 and a small ε₂.", "From 2.91 eV to 3.69 eV, ε₁ is negative for one polarisation and positive for another, and that is the widest of several such stretches. But to count as hyperbolic it has to be larger in size than ε₂ in both, and no such range is 0.05 eV wide. Within that stretch it comes nearest at 3.12 eV, where ε is 1.8 + 10i across c and −2.0 + 11i along c."]}, "run_times": {"this_property": ["r²SCAN single point with independent-particle optics (8 atoms, 676 k-points, 99 bands, k·p interpolation between the k-points): 77 s on 4 vCPUs (AMD EPYC)."]}}